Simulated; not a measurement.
{"formula": "Ba2FeUS5", "space_group": "Cmc2_1", "property": "magnetic ground state among collinear orders", "method": {"name": "r²SCAN+rVV10", "program": "dft", "known_error": "On compounds of Ce, Yb and the actinides in our tests, it told rightly whether a magnet has a net moment or is an antiferromagnet in 29 of 41, and gave moments to 30 of 43 that have no magnetic order. Its competing phases and elements may have used any of our builds. Put on one zero, their energies agreed within 0.13 meV per atom in nine of ten, but about one magnetic run in fifty ended in another state."}, "notes": ["The moments are spins alone, and a site's is that within a sphere whose radius is about 0.4 of its atom's shortest bond.", "A label such as S1 counts that element's sites, in the structure's order.", "The values with spin–orbit coupling rest on a further run, with no atom moved and the spins started along c. All the others leave it out. A small change in an actinide's spin doesn't show that the coupling matters little.", "A partly filled 5f shell has several states in r²SCAN, and a calculation can end in one that is up to 0.1 eV per atom above the lowest, with another gap and another ranking of the magnetic orders.", "The moments on uranium are the spins alone, without the orbital moment, which opposes the spin and is usually as large or larger. The real moments on uranium, and their order, may be quite different, or they may vanish.", "The fillings of the 5f orbitals in these states weren't compared, so some of the difference between them may not be a coupling of the spins.", "r²SCAN puts the filled 5f levels of uranium too high and the empty ones too low, so the real gap may be much wider than r²SCAN's."], "caution": "Some of these results are doubtful; see the notes after them.", "values": {"magnetic_order": "antiferromagnetic", "kind_of_order_is_decided_in_this_method": true, "net_moment_μB_per_formula_unit": 0.0, "site_moments_μB": {"Fe": [3.21, -3.21], "U": [1.88, -1.88], "S1": [0.03, -0.03], "S3": [0.03, -0.03], "S4": [0.04, -0.04], "S5": [0.11, -0.11]}, "with_spin_orbit": {"sizes_of_spin_moments_μB": {"Fe": 3.2, "U": 1.71}}, "without_it_on_the_same_k_points": {"sizes_of_spin_moments_μB": {"Fe": 3.21, "U": 1.87}}, "list_of_orders": [{"order": "the ground state's order (spins opposed in half of the Fe–U pairs at 3.39 Å, none at 6.41 Å and none of the Fe–Fe pairs at 6.65 Å)", "energy_meV_per_magnetic_atom": -33}, {"order": "spins opposed in half of the Fe–U pairs at 3.39 Å, all at 6.41 Å and none of the Fe–Fe pairs at 6.65 Å", "energy_meV_per_magnetic_atom": -32}, {"order": "spins opposed in half of the Fe–U pairs at 3.39 Å, none at 6.41 Å and all of the Fe–Fe pairs at 6.65 Å", "energy_meV_per_magnetic_atom": -31}, {"order": "spins opposed in all of the Fe–U pairs at 3.39 Å, all at 6.41 Å and all of the Fe–Fe pairs at 6.65 Å", "energy_meV_per_magnetic_atom": -28}, {"order": "Fe opposed to U (spins opposed in all of the Fe–U pairs at 3.39 Å, all at 6.41 Å and none of the Fe–Fe pairs at 6.65 Å)", "energy_meV_per_magnetic_atom": -25}, {"order": "parallel spins", "energy_meV_per_magnetic_atom": 0}]}, "structure": {"cell": {"a": 4.152, "b": 17.504, "c": 12.758}, "sites": [["Ba", "4a", 0, 0.1167, 0], ["Ba", "4a", 0, 0.1249, 0.3591], ["Fe", "4a", 0, 0.445, 0.2548], ["U", "4a", 0, 0.1936, 0.6698], ["S", "4a", 0, 0.0391, 0.6682], ["S", "4a", 0, 0.3007, 0.0289], ["S", "4a", 0, 0.3131, 0.312], ["S", "4a", 0, 0.3442, 0.6781], ["S", "4a", 0, 0.5003, 0.4127]], "relaxed_in": "r²SCAN+rVV10", "starting_structure": "a calculated one from the Alexandria database"}, "ground_state": {"method": "r²SCAN+rVV10", "program": "dft", "energy_above_hull_meV_per_atom": 16}, "notes_on_the_results": {"notes": ["By their coarse meshes of k-points, the list's energies can be several meV off.", "Spins are opposed in half of the Fe–U pairs at 3.37 Å and in all of the Fe–Fe pairs at 4.15 Å. The spins form (110) layers 1.2 to 1.6 Å apart, three up and three down.", "This is the lowest state found from 15 collinear starts. The list's distances and energies, per Fe or U atom, are from rougher runs with fewer k-points, on the structure relaxed from parallel spins. With the two compared states relaxed and with the full k-points, this state lies 35 meV per Fe or U atom below parallel spins. The list leaves out further states, from −29 up. In the list, the states at −28 and −25 are metals.", "In its magnetic order, a distortion strains the crystal by up to 0.2% and shifts atoms by up to 0.03 Å, which is averaged out in the structure that is given. Before that averaging, U has 6 S at 2.64 to 2.76 Å.", "The ground state's band edges weren't searched for again with spin–orbit coupling, so its gap with that may be too wide."]}}